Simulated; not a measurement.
{"formula": "Cu2AuAsS4", "space_group": "I-42m", "property": "Mössbauer parameters", "of": {"nucleus": "197Au"}, "method": {"name": "r²SCAN", "program": "dft", "known_error": "Those of linear gold(I) were 11 to 38% too small, and those of square-planar gold(III) up to 1.9 mm/s off, most of all where the measured one is near zero."}, "notes": ["Spin–orbit coupling is left out, which can move the gradients at and beside Au. In our tests it moved some heavy elements' by next to nothing, and Bi's in Bi₂Se₃ by over half.", "The line was fitted to shifts from −1.47 to +2.45 mm/s, so one outside that range may be further off.", "The remaining notes are on the crystal's structure and ground state.", "r²SCAN puts Cu's and Ag's filled d levels too high, so such a compound's gap is typically 0.6 to 1.1 eV too narrow, and can close."], "structure": {"cell": {"a": 5.463, "c": 10.349}, "sites": [["Cu", "4d", 0, 0.5, 0.25], ["Au", "2a", 0, 0, 0], ["As", "2b", 0, 0, 0.5], ["S", "8i", 0.2312, 0.2312, 0.3675]], "relaxed_in": "r²SCAN", "starting_structure": "a calculated one from the Alexandria database"}, "values": {"sites": {"Au": {"isomer_shift_mm_per_s": null, "quadrupole_splitting_mm_per_s": 1.32, "Vzz_1e21_V_per_m2": 12.5, "asymmetry": 0, "Vzz_axis": "along c"}}}, "ground_state": {"method": "r²SCAN", "program": "dft", "energy_above_hull_meV_per_atom": 103, "magnetic_order": "none"}, "notes_on_the_results": {"notes": ["The parameters are for atoms at rest. Velocities are for the γ ray of 77.3 keV. The splitting has the sign of eQVzz, for the ground level's tabulated quadrupole moment Q of +547 mb (Stone, IAEA, INDC(NDS)-0833, 2021).", "At Au the isomer shift comes out as −2.29 mm/s.", "By Löwdin's projections in the DFT code, Au's d orbitals hold 9.76 electrons, and dxy + dx²−y² − (dxz + dyz)/2 − dz² is +0.03, with z along the axis of Vzz. These counts move charge from anions to cations, so they compare only between sites with like neighbours, and to about 0.03 electron. A positive imbalance makes Vzz more positive, but uneven p orbitals, which aren't counted, often outweigh it.", "The isomer shift is against a source in Pt, from the density at the nucleus by a straight line that is fitted to the measured shifts of 12 sites. It misses those by nearly a fifth of their range, so the shift isn't given as a value."]}, "run_times": {"this_property": ["r²SCAN single point with electric field gradients (8 atoms, 15×15×15 k-mesh): 81 s on 4 vCPUs (Intel Xeon).", "r²SCAN single point with electric field gradients on a coarser k-mesh as a check (8 atoms, 1,152 k-points): 97 s on 4 vCPUs (Intel Xeon).", "r²SCAN single point (8 atoms, 600 k-points): 17 s on 4 vCPUs (AMD EPYC).", "Together these used 13 vCPU-minutes."]}}